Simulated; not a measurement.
{"formula": "NbN", "space_group": "I4_1md", "property": "surface energy and band edges", "of": {"face": "(1 0 3)", "terminations": ["Nb, with NbN at 0.56 Å beneath it as cut", "N, with NbN at 0.56 Å beneath it as cut"]}, "method": {"name": "r²SCAN on a slab, with HSE06 for the band edges that are marked so", "program": "dft", "known_error": "In our tests on ten faces, ionisation energies were on average 0.4 eV off in HSE06 and 0.8 in r²SCAN, and up to 1.1 and 1.7 too low (MgO), and seven faces' affinities 0.3 and 0.4 eV off on average, and up to 0.9 and 1.2; the surface energy is untested."}, "notes": ["The band edges given are the crystal's own.", "The surface stress is rough: in our test on one face of a metal, it went from 0.8 to 1.9 N/m with the mesh and the thickness.", "The cut breaks 25.5 Nb–N (2.22 to 2.26 Å) and 25.5 Nb–Nb (2.90 to 2.96 Å) bonds per nm², for the two new faces together.", "The slab's two sides differ, so its energy and stress are their means, and any pair of numbers is in the order of the terminations.", "The slab is bare and stoichiometric. A learned potential (PET-OMat) chose its cut and starting positions, from which r²SCAN relaxed it, with its middle held. A reconstruction may have been missed."], "caution": "Some of these results are doubtful; see the notes after them.", "values": {"mean_surface_energy_J_per_m2": 2.95, "ionisation_energy_eV": [4.46, 3.97], "electron_affinity_eV": [3.95, 3.46], "ionisation_energy_hse06_eV": [4.58, 4.02], "electron_affinity_hse06_eV": [3.75, 3.18], "work_function_eV": [4.45, 3.96], "mean_tensile_surface_stress_averaged_over_directions_N_per_m": 4.4, "outer_atoms_move_out_from_slab_middle_A": [{"Nb": -0.09}, {"N": -0.21}]}, "measured": ["Measured on NbN (phase not stated): work function 3.92 eV."], "structure": {"cell": {"a": 2.904, "c": 10.308}, "sites": [["Nb", "4a", 0, 0, 0], ["N", "4a", 0, 0, 0.4184]], "relaxed_in": "r²SCAN", "starting_structure": "a calculated one from the Alexandria database", "slab": {"atoms": 40, "thickness_A": 22.2, "surface_cell": {"a": 2.9, "b": 6.9, "gamma": 102.1}}}, "ground_state": {"method": "r²SCAN", "program": "dft", "energy_above_hull_meV_per_atom": 40, "magnetic_order": "none"}, "notes_on_the_results": {"notes": ["The slab has no gap, because its faces have states of their own or charge passes between them. Moments or a larger reconstruction could open a gap and lower the energy.", "HSE06 was run on a mesh that is coarse for a slab with no gap, so its band edges are less sure.", "The remaining notes are on the crystal's structure and ground state.", "The crystal lies 40 meV per atom above another structure of this formula, one built by analogy with a form of TaN, in space group P-62m.", "Another structure of this formula, one from the Materials Project in space group P-6m2, lies 34 meV per atom below the crystal.", "At its size, the gap in r²SCAN is typically 20 to 40% too narrow, by our tests, and can be under half the real one."]}, "run_times": {"this_property": ["The learned potential PET-OMat, first guess at the structure, which DFT may not use (4 atoms): 11 s on 4 vCPUs (AMD EPYC).", "The learned potential PET-OMat, screening and relaxations of candidate slabs, 3 runs (at most 128 atoms): from 35 s (1 face) to 2.1 min (12 faces) on 16 vCPUs (AMD EPYC), summing to 3.5 min.", "r²SCAN single point, 10 runs: from 15 s (12 atoms, 49 k-points, cell with vacuum) to 1.7 min (4 atoms, 4,560 k-points) on 4 vCPUs (Intel Xeon), summing to 8.6 min.", "r²SCAN single point, 11 runs (cell with vacuum): from 17 s (24 atoms, 28 k-points) to 2.9 min (40 atoms, 152 k-points) on 16 vCPUs, summing to 12 min.", "r²SCAN relaxation in a fixed cell (12 atoms, 64 k-points, cell with vacuum, 5 steps): 41 s on 4 vCPUs (Intel Xeon).", "r²SCAN relaxation in a fixed cell, 8 runs (cell with vacuum): from 10 s (12 atoms, 169 k-points, 3 steps) to 94 s (40 atoms, 78 k-points, 6 steps) on 16 vCPUs, summing to 6.3 min.", "HSE06 single point with band energies (4 atoms, 486 k-points, bands at 4 k-points): 11 s on 16 vCPUs (AMD EPYC).", "HSE06 single point (4 atoms, 486 k-points): 11 s on 16 vCPUs (AMD EPYC).", "r²SCAN single point with band energies, 2 runs (4 atoms, bands at 1 k-point): 6 s (486 k-points) and 6 s (512 k-points) on 4 vCPUs (Intel Xeon).", "HSE06 single point, 3 runs (cell with vacuum): from 29 s (12 atoms, 49 k-points) to 69 s (24 atoms, 28 k-points) on 16 vCPUs, summing to 2.5 min.", "Together these used 7.4 vCPU-hours.", "These runs were for 3 cuts of its faces together."]}}